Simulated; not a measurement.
{"formula": "Ta3Mo", "space_group": "P2_1/m", "property": "plasma frequency and Fermi velocity", "method": {"name": "r²SCAN", "program": "The DFT code and BoltzTraP2 26.3.1", "known_error": "In our tests on 28 metals, its plasma frequencies missed the measured ones by 13% in the median and were mostly too high, most of all in the magnets Fe and FeSn, at 1.7 and 2.6 times the measured."}, "notes": ["BoltzTraP2 interpolated the bands from 8436 irreducible k-points. The sums over the Fermi surface are at 300 K, without spin–orbit coupling. The plasma frequency is Drude's, unscreened. All electrons are taken to have one mean free path λ, which isn't calculated. Correlations that make electrons heavier are left out."], "values": {"plasma_frequency_eV": 5.51, "rms_fermi_velocity_1e5_m_per_s": 4.8, "resistivity_times_mean_free_path_1e-16_ohm_m2": 8.48, "lowest_plasma_frequency_eV": 5.19, "highest_plasma_frequency_eV": 5.86, "resistivity_times_mean_free_path_along_best_axis_1e-16_ohm_m2": 7.53, "resistivity_times_mean_free_path_along_worst_axis_1e-16_ohm_m2": 9.64}, "structure": {"cell": {"a": 5.412, "b": 4.617, "c": 5.652, "beta": 100.53}, "sites": [["Ta", "2e", 0.1091, 0.25, 0.4262], ["Ta", "2e", 0.141, 0.25, 0.9354], ["Ta", "2e", 0.6205, 0.25, 0.6908], ["Mo", "2e", 0.6265, 0.25, 0.1915]], "relaxed_in": "r²SCAN", "starting_structure": "a calculated one from the Alexandria database"}, "ground_state": {"method": "r²SCAN", "program": "dft", "energy_above_hull_meV_per_atom": 10, "magnetic_order": "none"}, "notes_on_the_results": {"notes": ["The plasma frequency is 5.86 eV along b, 5.46 at 3° from [101] and 5.19 along [10−1], with a root mean square of 5.51. On their own k-mesh, these sums have 0.88 states per eV and atom at the Fermi level.", "The resistivity times λ is 7.53 × 10⁻¹⁶ Ω m² along b, 8.52 at 6° from [101] and 9.64 at 3° from [10−1], with a harmonic mean of 8.48."]}, "run_times": {"this_property": ["r²SCAN single point with band energies, 15 runs (8 atoms, 336 k-points): from 12 s (bands at 162 k-points) to 27 s (bands at 1,406 k-points) on 16 vCPUs (AMD EPYC), summing to 5.0 min.", "BoltzTraP2, band interpolation and Boltzmann transport, 4 runs (8 atoms, 8 bands): from 6 s (162 irreducible k-points) to 72 s (3,030 irreducible k-points) on 4 vCPUs (AMD EPYC), summing to 98 s.", "BoltzTraP2, band interpolation and Boltzmann transport (8 atoms, 8 bands, 8,436 irreducible k-points): 4.8 min on 32 vCPUs (AMD EPYC).", "Together these used 4.0 vCPU-hours."]}}